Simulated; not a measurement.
{"formula": "RuAuAl2", "space_group": "Cmmm", "property": "electric field gradients and quadrupole couplings", "method": {"name": "r²SCAN", "program": "dft", "known_error": "These runs use's own PAW data, which differ from the ground state's."}, "notes": ["The gradients are for atoms at rest. Vzz is the tensor's principal value of largest size. A coupling is the size of eQVzz/h, for the isotope's tabulated quadrupole moment Q (Stone, IAEA, INDC(NDS)-0833, 2021).", "Spin–orbit coupling is left out, which can move the gradients at and beside Au. In our tests it moved some heavy elements' by next to nothing, and Bi's in Bi₂Se₃ by over half."], "caution": "Some of these results are doubtful; see the notes after them.", "values": {"sites": {"Ru": {"Vzz_1e21_V_per_m2": -3.83, "asymmetry": 0.77, "isotope": "101Ru", "quadrupole_coupling_size_MHz": 42.6, "highest_NQR_line_MHz": 11.7}, "Au": {"Vzz_1e21_V_per_m2": -21.9, "asymmetry": 0.9, "Vzz_axis": "along a (towards a neighbouring Ru)", "isotope": "197Au", "quadrupole_coupling_size_MHz": 290, "highest_NQR_line_MHz": 164}, "Al": {"Vzz_1e21_V_per_m2": -2.03, "asymmetry": 0.75, "isotope": "27Al", "quadrupole_coupling_size_MHz": 7.21, "highest_NQR_line_MHz": 1.99}}}, "structure": {"cell": {"a": 5.817, "b": 6.394, "c": 3.096}, "sites": [["Ru", "2a", 0, 0, 0], ["Au", "2b", 0.5, 0, 0], ["Al", "4f", 0.25, 0.25, 0.5]], "relaxed_in": "r²SCAN", "starting_structure": "a calculated one from the Alexandria database"}, "ground_state": {"method": "r²SCAN", "program": "dft", "energy_above_hull_meV_per_atom": 94, "magnetic_order": "none"}, "notes_on_the_results": {"notes": ["By Löwdin's projections in the DFT code, Au's d orbitals hold 9.55 electrons, and dxy + dx²−y² − (dxz + dyz)/2 − dz² is +0.03, with z along the axis of Vzz. These counts move charge from anions to cations, so they compare only between sites with like neighbours, and to about 0.03 electron. A positive imbalance makes Vzz more positive, but uneven p orbitals, which aren't counted, often outweigh it.", "The gradient at Au is less sure than the known error says. Those of linear gold(I) were 11 to 38% too small, and those of square-planar gold(III) up to 1.9 mm/s off, most of all where the measured one is near zero.", "At Ru and Al, a coarser mesh of k-points may change the gradient by up to a quarter, or by 0.04 × 10²¹ V/m² where it is small.", "Where the asymmetry is near 1, Vzz's sign and axis say little.", "The remaining notes are on the crystal's structure and ground state.", "Another structure of this formula, one from Alexandria in space group P4/mmm, lies 79 meV per atom below the crystal."]}, "run_times": {"this_property": ["r²SCAN single point with electric field gradients (4 atoms, 17,576 k-points): 96 s on 4 vCPUs (Intel Xeon).", "r²SCAN single point with electric field gradients on a coarser k-mesh as a check (4 atoms, 6,656 k-points): 26 s on 4 vCPUs (Intel Xeon).", "r²SCAN single point (4 atoms, 3,840 k-points): 24 s on 4 vCPUs (Intel Xeon).", "Together these used 9.7 vCPU-minutes."]}}